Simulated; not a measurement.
{"formula": "PbF2", "space_group": "Fm-3m", "property": "the optical frequencies, with the atoms that move in each", "method": {"name": "lattice dynamics at Γ, starting from the crystal as relaxed in r²SCAN0", "program": "our DFT code", "run_in": "r²SCAN0", "as_run": ["Our DFT code calculated the vibrations at Γ by perturbation theory in r²SCAN0, for the relaxed crystal."], "in_general": "The harmonic frequencies at the zone centre of the primitive cell are calculated in the ground state's own method and magnetic order, for a metal or an insulator. They leave out the longitudinal shift, anharmonicity and the rest of the zone, so they can't show that a crystal is stable. Against 15 or more crystals' measurements, r²SCAN's and HSE06's highest frequency was typically 2 or 3% off, more if soft. Our DFT code gives the force constants, or VASP the forces on displaced atoms, from which our own scripts take them. The scripts impose the crystal's symmetry and the acoustic sum rule, and find the modes."}, "notes": ["Our DFT code calculated the vibrations at Γ by perturbation theory in r²SCAN0, for the relaxed crystal."], "structure": {"cell": {"a": 5.903}, "sites": [["Pb", "4a", 0, 0, 0], ["F", "8c", 0.25, 0.25, 0.25]], "relaxed_in": "r²SCAN0", "starting_structure": "a measured one from the Crystallography Open Database"}, "values": {"lowest_optical_vibration_at_Γ_in_cm⁻¹": 99, "highest_vibration_at_Γ_without_the_longitudinal_shift_in_cm⁻¹": 251}, "notes_on_the_results": {"notes": ["Optical vibrations at Γ in cm⁻¹, each with the element that has the largest share of its kinetic energy: 99 (×3, 85% F), 251 (×3, 100% F). In a polar crystal these are the transverse frequencies.", "Each element's frequency in cm⁻¹, if one of its atoms moved in every primitive cell, all in step, with the other atoms held, as a root mean square over sites and directions: Pb 39 and F 189. The root mean square of all the frequencies at Γ, with the three acoustic ones as zero, is 156 cm⁻¹."]}, "run_times": {"this_calculation": ["Our DFT code, r²SCAN0 DFPT Γ-point phonons with their ground state (3 atoms, 6×6×6 k-mesh): 95 s on 16 vCPUs (Intel Xeon)."]}}